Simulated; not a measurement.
{"formula": "PbO2", "space_group": "P4_2/mnm", "property": "pair of antisites", "of": {"defect": "O and Pb on each other's sites", "charge": 0}, "method": {"name": "r²SCAN supercell, relaxed in a fixed cell", "program": "dft", "known_error": "It wasn't checked against measurement; in seven tests a larger cell changed it by up to 0.34 eV, and may change it by more where the two atoms aren't neighbours or leave their sites."}, "notes": ["DFT relaxed at least one pair, and any others may have been relaxed only by a learned potential (PET-OMat).", "The values leave out spin–orbit coupling."], "caution": "The crystal's structure or ground state is in some doubt; see the notes after the results.", "structure": {"cell": {"a": 4.985, "c": 3.405}, "sites": [["Pb", "2a", 0, 0, 0], ["O", "4f", 0.3073, 0.3073, 0]], "relaxed_in": "r²SCAN", "starting_structure": "a measured one from the Crystallography Open Database"}, "values": {"energy_to_exchange_two_nearby_atoms_eV": null}, "ground_state": {"method": "r²SCAN", "program": "dft", "energy_above_hull_meV_per_atom": 0, "magnetic_order": "none"}, "notes_on_the_results": {"notes": ["Its energy isn't settled. No pair that was calculated stays exchanged: on relaxing, an atom goes back to its own site, or to another site of its element, or a like atom takes the site that it left.", "The remaining notes are on the crystal's structure and ground state.", "The ground state's bands, in r²SCAN, touch or overlap only slightly, and that functional can close a real gap."]}, "run_times": {"this_property": ["The learned potential PET-OMat, relaxations of a supercell with an antisite pair, 2 runs (48 atoms, 2 defect positions): 37 to 62 s each on 16 vCPUs.", "r²SCAN relaxation in a fixed cell, 5 runs (48 atoms, 3×3×3 k-mesh): from 2.9 min (7 steps) to 25 min (42 steps) on 16 vCPUs, summing to 78 min.", "r²SCAN single point, 2 runs (6 atoms): 4 s (216 k-points) and 13 s (1,536 k-points) on 4 vCPUs (Intel Xeon).", "Together these used 21 vCPU-hours.", "Its runs, timed or not, include those on the perfect crystal."]}}